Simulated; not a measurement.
{"what": "The passage of one V atom through monolayer 1H-WS₂ with O in place of one S of the upper face.", "series": ["Metals through monolayer 1H-WS₂ with O in place of one S of the upper face (the metal changes)", "V through openings in monolayer 1H-WS₂ (the opening changes)", "V through sheets with O in place of one chalcogen of the upper face (the sheet changes)"], "method": "Plane-wave PAW DFT in our DFT code, with a smooth cutoff about 540 eV, Gaussian smearing of 0.01 eV, a dipole correction and a search for lower electronic states at each minimum and top. Structures, and every value that names no other method, are from r²SCAN+rVV10 on Γ alone, at its own lattice constant. The values of HSE06+rVV10, rev-vdW-DF2, RPBE are single points at those structures, and not their own minima or saddles. HSE06's rVV10 has our DFT code's own fitted damping. RPBE has no dispersion. Each value under energies includes the change that r²SCAN+rVV10 gave on a Γ-centred 3×3 k-mesh. The periodic cell is neutral, with one guest, and the sheet free-standing, with no substrate, metal film or field. Energies are static, with no zero-point or thermal terms, and with collinear spin and no spin–orbit coupling.", "search": "The learned potential PET-MAD-S 1.6 proposed the structures: it dropped the atom on up to ten spots of each face (or of one, where they're alike) and put it at 16 random places in the sheet, all within 2.4 Å of the defect's middle, and relaxed 14 ways through, of which 3 had their minima relaxed in DFT. The minima and tops given here were then relaxed in r²SCAN+rVV10, with every atom free and the cell fixed, the tops by a climbing elastic band. The atom was also dropped into the widest channel in r²SCAN+rVV10 itself. The path is the lowest over all those hops, which may be joined through copies by symmetry. Hops that looked far lower than the highest weren't climbed. No path was tried on which the atom stays behind in place of one of the sheet's, so a lower route may exist. The landings and the path were chosen on the coarser k-mesh. In choosing the deepest minimum, one more within 0.15 eV of the lowest was also compared on the finer one.", "lab_check": "The barriers are unchecked, as we found no measured one for a metal's passage through a known opening. Against related measurements, mostly on supported sheets or bulk crystals, r²SCAN+rVV10 missed two of our marks. Taking a top under the free atom's energy plus 0.3 eV as passable, it gave 4 of 5 reported outcomes (3 of them inferred with DFT's help), but not the only one that was blocked, Au at bilayer silica. For K on graphene it gave a binding 46% (0.46 eV) stronger, and a height just over 7% lower, than those on graphite, against marks of 25% and 7%. It met our marks on 6 bond lengths in graphene's holes (1.2% off on average; 4 are EXAFS fits of N-doped carbon powders) and on adatoms' sites and magnetism (5 of 6 right, but not Co's site).", "known_errors": "The search can miss a lower path or minimum. A second one, with other random starts and twice the effort, moved 5 of 58 random cases' barriers by over 0.1 eV: one down by 0.4 eV (53%), and four up by 8 to 14%. Another learned potential led DFT to a barrier over 0.1 eV lower in 2 of 27 (by 4 to 5%), and to such a deeper minimum in 1 of 28 (by 7% of its binding). Cells about twice as large moved 10 barriers by 0.05 eV on average (1.5% of their mean, but 45% of the smallest), and their binding energies by up to 7%, though the cases that depend most on the k-mesh weren't among them. In 4 cases VASP, on the same structures, differed by up to 0.02 eV in the barrier (at most 8%) and up to 0.13 eV in the binding energy (29% of that one).", "definitions": "A minimum counts if the guest has pulled none of the sheet's atoms from its place and lies within 3.2 Å of the defect's axis, or else only where no other was found. A landing is the lowest such one that an atom dropped from that side relaxed into, which can lie within the sheet, or at which the proposed paths stopped at over 2.1 Å from the middle on that side, if the way from there has the same top. A barrier is the path's top over that landing, so it leaves out the energy to get away again afterwards. The binding energy is the free atom's and the empty sheet's, less that of the deepest minimum that counts, which needn't lie on the path. A height is over the sheet's middle plane, as that lies about the atom. The solid metal is bcc V.", "empty_sheet": {"cell": "W27S53O1", "unstrained_lattice_constant_A": 3.17, "faces_are_alike": false, "widest_straight_channel_radius_to_the_nuclei_A": 1.78, "cell_moment_muB": {"r²SCAN+rVV10": 0.0, "HSE06+rVV10": 0.0, "rev-vdW-DF2": 0.0, "RPBE": 0.0}, "highest_filled_and_lowest_empty_level_from_the_upper_vacuum_eV": {"r²SCAN+rVV10": [-5.95, -4.04], "HSE06+rVV10": [-6.23, -3.89]}, "about": "This is the lowest form that was found from starts near the plain cut. One whose atoms have hopped to other sites could be lower.", "largest_move_as_the_opening_relaxed_A": 0.17}, "free_atom_moment_muB": {"r²SCAN+rVV10": 5.0, "HSE06+rVV10": 5.0, "rev-vdW-DF2": 5.0, "RPBE": 5.0}, "outcome": "In r²SCAN+rVV10 the cell's moment is 3 μB at the upper landing and 1 at the top, so the barrier assumes that the spin changes freely on the way.", "energies": {"barrier_from_above_eV": {"r²SCAN+rVV10": 3.47, "HSE06+rVV10": 3.96, "rev-vdW-DF2": 3.07, "RPBE": 3.34}, "barrier_from_below_eV": {"r²SCAN+rVV10": 3.3, "HSE06+rVV10": 3.43, "rev-vdW-DF2": 2.95, "RPBE": 3.34}, "binding_energy_eV": {"r²SCAN+rVV10": 2.12, "HSE06+rVV10": 2.05, "rev-vdW-DF2": 2.32, "RPBE": 1.55}, "top_over_the_free_atom_eV": {"r²SCAN+rVV10": 1.35, "HSE06+rVV10": 1.91, "rev-vdW-DF2": 0.75, "RPBE": 1.79}, "deepest_minimum_over_the_solid_metal_eV": {"r²SCAN+rVV10": 2.79}, "top_over_the_solid_metal_eV": {"r²SCAN+rVV10": 6.27}, "deepest_minimum_over_an_adatom_on_the_perfect_sheet_eV": {"r²SCAN+rVV10": -0.18, "HSE06+rVV10": -0.53, "rev-vdW-DF2": -0.12, "RPBE": 0.0}, "top_over_an_adatom_on_the_perfect_sheet_eV": {"r²SCAN+rVV10": 3.3, "HSE06+rVV10": 3.43, "rev-vdW-DF2": 2.96, "RPBE": 3.34}}, "agreement": {"barrier_from_above": "The 4 functionals span 0.89 eV (26% of r²SCAN+rVV10's value), and agree on the sign.", "binding_energy": "The 4 functionals span 0.77 eV (36% of r²SCAN+rVV10's value), and agree on the sign.", "top_over_the_free_atom": "The 4 functionals span 1.16 eV (86% of r²SCAN+rVV10's value), and agree on the sign."}, "rates": {"about": "log₁₀ of the passages a second of an atom at the upper landing, by Arrhenius's law with an assumed, and not calculated, attempt frequency of 10¹³ per second. It leaves out getting away on the far side, and the atom's leaving by easier ways.", "at_100_C": {"r²SCAN+rVV10": -33.9, "HSE06+rVV10": -40.5, "rev-vdW-DF2": -28.5, "RPBE": -32.1, "spread_in_decades": 12.0}, "at_400_C": {"r²SCAN+rVV10": -13.0, "HSE06+rVV10": -16.6, "rev-vdW-DF2": -10.0, "RPBE": -12.0, "spread_in_decades": 6.7}}, "landing_from_above": {"height_A": 2.26, "nearest_neighbours_A": {"O": [1.83], "S": [2.41, 2.43], "W": [2.64, 3.34]}, "guest_hirshfeld_moment_muB": 2.61, "guest_bader_charge_e": 1.18, "sheet_bonds_opened": ["O–W from 2.06 to 3.05 Å"], "largest_move_of_a_sheet_atom_A": 0.73, "cell_moment_muB": {"r²SCAN+rVV10": 3.0, "HSE06+rVV10": 3.0, "rev-vdW-DF2": 3.0, "RPBE": 3.0}, "highest_filled_and_lowest_empty_level_from_the_upper_vacuum_eV": {"r²SCAN+rVV10": [-4.59, -3.92], "HSE06+rVV10": [-5.07, -3.62]}}, "landing_from_below": {"height_A": -2.89, "nearest_neighbours_A": {"S": [2.31, 2.31, 2.31], "W": [2.87]}, "guest_hirshfeld_moment_muB": 3.28, "guest_bader_charge_e": 0.98, "largest_move_of_a_sheet_atom_A": 0.12, "cell_moment_muB": {"r²SCAN+rVV10": 5.0, "HSE06+rVV10": 5.0, "rev-vdW-DF2": 5.0, "RPBE": 5.0}, "highest_filled_and_lowest_empty_level_from_the_upper_vacuum_eV": {"r²SCAN+rVV10": [-4.75, -4.06], "HSE06+rVV10": [-4.88, -3.91]}}, "top_of_the_path": {"height_A": -0.6, "nearest_neighbours_A": {"O": [1.97], "S": [2.23, 2.28, 2.35], "W": [2.26, 2.31, 2.5, 3.28]}, "guest_hirshfeld_moment_muB": 0.39, "guest_bader_charge_e": 1.19, "sheet_bonds_opened": ["S–W from 2.41 to 3.57 Å"], "largest_move_of_a_sheet_atom_A": 0.69, "cell_moment_muB": {"r²SCAN+rVV10": 1.0, "HSE06+rVV10": 1.0, "rev-vdW-DF2": 1.0, "RPBE": 1.0}, "highest_filled_and_lowest_empty_level_from_the_upper_vacuum_eV": {"r²SCAN+rVV10": [-5.62, -4.97], "HSE06+rVV10": [-5.95, -4.71]}, "energy_of_bending_the_sheet_alone_eV": 6.36}, "path": {"about": "From above to below, in r²SCAN+rVV10, without the finer mesh. Energies count from the landing from above, and the images' include the smearing's entropy.", "steps": [{"minimum_eV": 0.0, "height_A": 2.26, "nearest_neighbours_A": {"O": [1.83], "S": [2.41, 2.43], "W": [2.64, 3.34]}}, {"hop": "climbed", "top_eV": 3.03, "images_height_A": [2.26, 2.27, 2.14, 1.63, 1.19, 0.84, 0.41, 0.12, 0.06], "images_eV": [0.0, 0.05, 0.26, 1.01, 1.5, 2.26, 3.03, 2.72, 2.67], "images_cell_moment_muB": [3.0, 3.0, 3.0, 3.0, 1.0, 1.0, 1.0, 1.0, 1.0]}, {"minimum_eV": 2.67, "height_A": 0.06, "nearest_neighbours_A": {"O": [2.04], "W": [2.29, 2.29, 2.35], "S": [2.35, 2.35, 2.42, 2.43, 2.45]}}, {"hop": "climbed", "top_eV": 3.43, "images_height_A": [0.06, -0.16, -0.6, -1.03, -1.12, -1.14, -1.82, -2.08], "images_eV": [2.67, 2.93, 3.43, 2.78, 1.93, 1.81, 0.83, 0.22], "images_cell_moment_muB": [1.0, 1.0, 1.0, 1.0, 1.0, 1.0, 1.0, 1.0]}, {"minimum_eV": 0.22, "height_A": -2.08, "nearest_neighbours_A": {"S": [2.04, 2.46, 2.46], "W": [2.6, 2.6, 3.16]}}, {"hop": "not climbed, as it looked far lower than the highest"}, {"minimum_eV": 0.19, "height_A": -2.89, "nearest_neighbours_A": {"S": [2.31, 2.31, 2.31], "W": [2.87]}}], "crosses_this_far_from_the_axis_A": 1.7, "higher_paths_tops_eV": [3.65]}, "structures": {"about": "Cartesian positions in Å, from r²SCAN+rVV10, of the guest and of 24 of the sheet's atoms about its way.", "cell": [[14.265, 8.236, 0.0], [-14.265, 8.236, 0.0], [0.0, 0.0, 17.0]], "empty": ["W 3.15 -1.82 -0.02", "W 1.52 0.88 -0.08", "S 3.10 0.01 1.53", "S 3.17 0.01 -1.59", "W -1.52 0.88 -0.08", "O 0.00 0.00 1.01", "S 0.00 0.00 -1.73", "S -1.55 2.68 1.53", "S -1.60 2.74 -1.59", "W 0.00 3.64 -0.02", "S 1.55 2.68 1.53", "S 1.60 2.74 -1.59", "W -1.58 -4.56 0.00", "W -3.15 -1.82 -0.02", "S -1.54 -2.68 1.53", "S -1.57 -2.75 -1.59", "W 1.58 -4.56 0.00", "W 0.00 -1.76 -0.08", "S 1.54 -2.68 1.53", "S 1.57 -2.75 -1.59", "S -4.73 -2.73 1.56", "W -4.74 0.92 0.00", "S -3.10 0.01 1.53", "S -3.17 0.01 -1.59"], "landing_from_above": ["V -0.03 -1.07 2.27", "W 3.16 -1.83 -0.02", "W 1.52 0.95 0.06", "S 3.10 -0.02 1.59", "S 3.12 0.03 -1.52", "W -1.51 0.94 0.06", "O 0.01 0.57 1.46", "S 0.00 -0.02 -1.54", "S -1.59 2.80 1.58", "S -1.59 2.73 -1.54", "W 0.00 3.68 0.00", "S 1.59 2.80 1.58", "S 1.59 2.73 -1.54", "W -1.59 -4.62 -0.07", "W -3.16 -1.84 -0.02", "S -1.56 -2.76 1.48", "S -1.68 -2.81 -1.67", "W 1.58 -4.61 -0.06", "W -0.01 -1.98 -0.21", "S 1.54 -2.74 1.49", "S 1.67 -2.80 -1.67", "S -4.74 -2.76 1.56", "W -4.72 0.91 0.04", "S -3.10 -0.03 1.60", "S -3.12 0.03 -1.52"], "landing_from_below": ["V 0.00 -1.90 -3.00", "W 3.17 -1.81 -0.03", "W 1.53 0.89 -0.08", "S 3.10 0.00 1.53", "S 3.18 0.02 -1.60", "W -1.53 0.89 -0.08", "O 0.00 -0.01 0.96", "S 0.00 0.09 -1.82", "S -1.55 2.67 1.54", "S -1.60 2.75 -1.59", "W 0.00 3.64 -0.02", "S 1.55 2.67 1.54", "S 1.60 2.75 -1.59", "W -1.57 -4.58 -0.01", "W -3.17 -1.81 -0.03", "S -1.53 -2.67 1.49", "S -1.65 -2.79 -1.66", "W 1.57 -4.58 -0.01", "W 0.00 -1.76 -0.14", "S 1.53 -2.67 1.49", "S 1.65 -2.79 -1.66", "S -4.72 -2.73 1.56", "W -4.74 0.92 0.01", "S -3.10 0.00 1.53", "S -3.18 0.02 -1.60"], "top_of_the_path": ["V -1.25 -0.81 -0.82", "W 3.16 -1.89 0.01", "W 1.48 0.92 -0.25", "S 2.96 0.02 1.47", "S 3.15 -0.04 -1.63", "W -1.57 1.41 -0.29", "O -0.12 -0.04 0.60", "S -0.07 0.52 -2.17", "S -1.56 2.87 1.55", "S -1.66 3.16 -1.78", "W -0.01 3.78 -0.08", "S 1.50 2.65 1.43", "S 1.62 2.86 -1.65", "W -1.57 -4.65 0.06", "W -3.34 -1.99 -0.13", "S -1.62 -2.76 1.50", "S -1.55 -2.92 -1.65", "W 1.68 -4.67 0.11", "W 0.28 -2.22 0.08", "S 1.75 -2.84 1.78", "S 1.71 -2.95 -1.58", "S -4.78 -2.77 1.60", "W -4.73 0.93 -0.07", "S -2.96 0.00 1.24", "S -3.22 0.05 -1.75"]}, "run_times": ["relaxation with r²SCAN+rVV10 in our DFT code (3 atoms): 5 s on 8 vCPUs (AMD EPYC).", "starting structures, relaxed by the learned potential PET-MAD-S 1.6 (81 atoms): 51 s on 4 vCPUs (AMD EPYC).", "r²SCAN+rVV10 relaxations in our DFT code, with searches for lower electronic states, 28 runs (81 to 82 atoms): 87 to 1,952 s each on 16 vCPUs (AMD EPYC, AMD EPYC 9755, Intel Xeon, Intel Xeon 6975P-C).", "a search for resting places and paths, by the learned potential PET-MAD-S 1.6 (82 atoms): 1,798 s on 8 vCPUs (Intel Xeon).", "r²SCAN+rVV10 climbing elastic band in our DFT code, with a search for lower electronic states at its top, 9 runs (82 atoms): 1,366 to 5,788 s each on 16 vCPUs (AMD EPYC, AMD EPYC 9755, Intel Xeon).", "single points in our DFT code, with searches for lower electronic states, by r²SCAN+rVV10, rev-vdW-DF2, RPBE, 6 runs (1 to 82 atoms): 98 to 1,649 s each on 16 vCPUs (AMD EPYC, AMD EPYC 9755, Intel Xeon 6975P-C).", "HSE06+rVV10 single point in our DFT code, started from r²SCAN+rVV10's, with searches for lower electronic states, 3 runs (82 atoms): 42 to 49 s each on one H100.", "single points in our DFT code, with searches for lower electronic states, by r²SCAN+rVV10 (81 atoms): 477 s on 16 vCPUs (AMD EPYC 9755).", "HSE06+rVV10 single point in our DFT code, started from r²SCAN+rVV10's, with searches for lower electronic states, 2 runs (1 to 81 atoms): 18 to 33 s each on one H200.", "r²SCAN+rVV10 relaxation of the solid metal in our DFT code (1 atoms): 16 s on 8 vCPUs (AMD EPYC)."]}